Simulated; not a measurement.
{"formula": "La3Cu2In", "space_group": "P4/mmm", "property": "magnetic ground state among collinear orders", "method": {"name": "r²SCAN", "program": "dft", "known_error": "On metals with no moment on V to Ni or in an f shell in our tests, it told rightly whether a magnet has a net moment or is an antiferromagnet in 4 of 7, gave moments to 7 of 18 that have no magnetic order, and made weak magnets' moments several times too large. Its competing phases and elements may have used any of our builds. Put on one zero, their energies agreed within 0.13 meV per atom in nine of ten, but about one magnetic run in fifty ended in another state."}, "notes": ["The moments are spins alone, and a site's is that within a sphere whose radius is about 0.4 of its atom's shortest bond.", "A label such as La2 counts that element's sites, in the structure's order.", "The polarisation is averaged over about 0.1 eV."], "caution": "Some of these results are doubtful; see the notes after them.", "values": {"magnetic_order": "ferromagnetic", "kind_of_order_is_decided_in_this_method": false, "net_moment_μB_per_formula_unit": 0.5, "magnetisation_T": 0.037, "site_moments_μB": {"La2": 0.1}, "spin_polarisation_at_fermi_level_percent": 17, "list_of_orders": [{"order": "parallel spins", "energy_meV_per_magnetic_atom": 0}, {"order": "no moments", "energy_meV_per_magnetic_atom": 5.2}]}, "structure": {"cell": {"a": 3.681, "c": 11.684}, "sites": [["La", "1a", 0, 0, 0], ["La", "2g", 0, 0, 0.3086], ["Cu", "2h", 0.5, 0.5, 0.151], ["In", "1d", 0.5, 0.5, 0.5]], "relaxed_in": "r²SCAN", "starting_structure": "a calculated one from the Alexandria database"}, "ground_state": {"method": "r²SCAN", "program": "dft", "energy_above_hull_meV_per_atom": 68}, "notes_on_the_results": {"notes": ["By their coarse meshes of k-points, the list's energies can be several meV off.", "The magnetic order is undecided, since a rougher run with opposed spins, which are slight within the atomic spheres, ended near or below parallel spins and wasn't followed up. The values are for the lowest of the other states. DFT often gives a metal weak moments that the real one lacks, so this one's may not be real.", "No state is clearly lower than this one, of those found from seven collinear starts. The list's distances and energies, per magnetic atom, are from rougher runs with fewer k-points, on the structure relaxed from parallel spins. With the full k-points, and relaxed only where that promised a gain, the best other state lies 5.7 meV per magnetic atom higher. One rougher run, whose opposed spins are slight within the atomic spheres, ended 1.0 meV per magnetic atom below parallel spins, and isn't counted among the other states. So parallel spins may lead by less or not at all. The atoms that count as magnetic here are 2/3 of the La."]}}